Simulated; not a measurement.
{"formula": "Ni9O10", "space_group": "P-1", "property": "electric field gradients and quadrupole couplings", "method": {"name": "r²SCAN+U (U = 2.4 eV on Ni)", "program": "our DFT code", "known_error": "In our tests on 74 crystals, none a known magnet or with a U, 83 quadrupole couplings lay typically 10% from the measured ones, but small ones can be far off, and in four salts with nearly degenerate d orbitals Fe's Mössbauer splittings were mostly 1.6 to 3 times too large."}, "notes": ["The gradients are for atoms at rest. Vzz is the tensor's principal value of largest size. A coupling is the size of eQVzz/h, for the isotope's tabulated quadrupole moment Q (Stone, IAEA, INDC(NDS)-0833, 2021). A site's number counts its element's sites in the structure's order.", "The gradients are those of the magnetic state, whose order, uneven filling of the orbitals or slight distortion can give a site a gradient or an asymmetry that the structure's symmetry forbids. Where it makes a site's atoms differ, the largest is given. An NQR line leaves out the hyperfine field of that order, which would split it.", "The remaining notes are on the crystal's structure and ground state.", "In our tests on oxides of divalent Mn or Ni, the gap in r²SCAN with a U was mostly too narrow, by up to 1.8 eV.", "r²SCAN+U can choose the wrong magnetic order, or give one to a crystal that really has none."], "caution": "Some of these results are doubtful; see the notes after them.", "values": {"sites": {"Ni1": {"Vzz_1e21_V_per_m2": 1.99, "asymmetry": 0.35, "isotope": "61Ni", "quadrupole_coupling_size_MHz": 7.78, "highest_NQR_line_MHz": 3.97}, "Ni2": {"Vzz_1e21_V_per_m2": -0.98, "asymmetry": 0.18, "isotope": "61Ni", "quadrupole_coupling_size_MHz": 3.85, "highest_NQR_line_MHz": 1.93}, "Ni3": {"Vzz_1e21_V_per_m2": -1.58, "asymmetry": 0.48, "isotope": "61Ni", "quadrupole_coupling_size_MHz": 6.17, "highest_NQR_line_MHz": 3.2}, "Ni4": {"Vzz_1e21_V_per_m2": -3.25, "asymmetry": 0.09, "isotope": "61Ni", "quadrupole_coupling_size_MHz": 12.7, "highest_NQR_line_MHz": 6.37}, "Ni5": {"Vzz_1e21_V_per_m2": -0.21, "asymmetry": 0.98, "isotope": "61Ni", "quadrupole_coupling_size_MHz": 0.806, "highest_NQR_line_MHz": 0.463}, "O1": {"Vzz_1e21_V_per_m2": 3.69, "asymmetry": 0.18, "Vzz_axis": "towards a neighbouring Ni", "isotope": "17O", "quadrupole_coupling_size_MHz": 2.28, "highest_NQR_line_MHz": 0.681}, "O2": {"Vzz_1e21_V_per_m2": 6.26, "asymmetry": 0.78, "Vzz_axis": "towards a neighbouring Ni", "isotope": "17O", "quadrupole_coupling_size_MHz": 3.88, "highest_NQR_line_MHz": 1.06}, "O3": {"Vzz_1e21_V_per_m2": 4.35, "asymmetry": 0.26, "Vzz_axis": "towards a neighbouring Ni", "isotope": "17O", "quadrupole_coupling_size_MHz": 2.69, "highest_NQR_line_MHz": 0.797}, "O4": {"Vzz_1e21_V_per_m2": 4.92, "asymmetry": 0.05, "Vzz_axis": "towards a neighbouring Ni", "isotope": "17O", "quadrupole_coupling_size_MHz": 3.05, "highest_NQR_line_MHz": 0.913}, "O5": {"Vzz_1e21_V_per_m2": -0.61, "asymmetry": 0.91, "Vzz_axis": "at 68° to its shortest bond (to Ni)", "isotope": "17O", "quadrupole_coupling_size_MHz": 0.378, "highest_NQR_line_MHz": 0.101}}}, "structure": {"cell": {"a": 5.072, "b": 5.848, "c": 6.625, "alpha": 102.81, "beta": 98.16, "gamma": 106.9}, "sites": [["Ni", "1a", 0, 0, 0], ["Ni", "2i", 0.1989, 0.8934, 0.392], ["Ni", "2i", 0.2031, 0.4035, 0.3935], ["Ni", "2i", 0.39, 0.7949, 0.7991], ["Ni", "2i", 0.4024, 0.3036, 0.8047], ["O", "2i", 0.1105, 0.9421, 0.7017], ["O", "2i", 0.1192, 0.4616, 0.6889], ["O", "2i", 0.3277, 0.8868, 0.1137], ["O", "2i", 0.3316, 0.3349, 0.1085], ["O", "2i", 0.4974, 0.2462, 0.5053]], "relaxed_in": "r²SCAN+U (U = 2.4 eV on Ni)", "starting_structure": "a calculated one from the Materials Project"}, "ground_state": {"method": "r²SCAN+U", "program": "our DFT code", "energy_above_hull_meV_per_atom": 42, "magnetic_order": "antiferromagnetic"}, "notes_on_the_results": {"notes": ["By Löwdin's projections, O2's p orbital along the axis of Vzz holds 1.63 electrons, and the two across it 1.78 each on average; O3's p orbital along the axis of Vzz holds 1.61 electrons, and the two across it 1.76 each on average; O4's p orbital along the axis of Vzz holds 1.61 electrons, and the two across it 1.77 each on average. These counts move charge from anions to cations, so they compare only between sites with like neighbours, and to about 0.03 electron. In our tests an imbalance of under 0.2 electron followed the gradient poorly.", "The gradient at Ni1, Ni2, Ni3, Ni4 and Ni5 is less sure than the known error says. In our repeats of gradients over 0.3 × 10²¹ V/m² that passed our other checks, our DFT code's and VASP's sizes differed by over a quarter at 17 of 48 sites of Ni and 12 of 44 of Ir, against 4% of all others.", "Where the asymmetry is near 1, Vzz's sign and axis say little.", "The remaining notes are on the crystal's structure and ground state.", "The electrons with a U may settle in several states, and this is the lowest that a search found in this cell."]}, "run_times": {"this_property": ["Our DFT code, r²SCAN+U single point with electric field gradients (38 atoms, 144 k-points, spin-polarised): 2.4 min on 16 vCPUs (AMD EPYC).", "Our DFT code, r²SCAN+U single point (38 atoms, 144 k-points, spin-polarised): 3.6 min on 16 vCPUs (AMD EPYC).", "Together these used 97 vCPU-minutes."]}}